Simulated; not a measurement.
{"material": "amorphous Hf₀.₈Al₀.₂O₁.₉ on InP", "family": "amorphous insulators on silicon, germanium and other cubic channels", "design": {"channel": "InP", "host": "Hf", "guest": "Al", "share": 0.2, "nitrogen": 0}, "what": "one cell of amorphous Hf₀.₈Al₀.₂O₁.₉", "formula": "Al8Hf32O76", "method": "Quenched from the melt with the learned potential PET-MAD, which also gave the vibrations, and relaxed with its cell in r²SCAN (our DFT code). The gap with vibrations is from one snapshot, so its difference from the gap at rest is noisy. A gap is at Γ. It passes over one filled level for every 20 anions, and up to as many empty ones that are spread over fewer than ten atoms. The optical permittivity is from r²SCAN in VASP.", "check_against_measurements": {"summary": "This method failed its check, against internal photoemission from one group on 12 channels and photoemission from seven groups on silicon. Between channels, a change in the insulator's conduction edge over the channel's valence edge was 0.68 eV off (root mean square), where 0.5 was allowed and predicting no change gives 0.70. A change of insulator was 0.69 eV off for electrons, against 0.64, and 0.87 for holes, against 0.92. Without silica, both were about twice as far off as predicting no change. Against internal photoemission, the conduction edges of insulators other than silica lay 0.5 eV too low on silicon, on average, and 0.5 eV too high on germanium. Barriers for holes were 0.7 eV too high on average, and Al₂O₃'s and HfO₂'s on silicon 0.9 to 2.3 eV too high. Nine of the alloy channels weren't compared, SiGe among them. The channel's gap, which the barrier for electrons subtracts, is unchecked, as are the density, the permittivity and the bonds.", "properties": {}}, "caveats": ["By our own rule, a cell is partly crystallised if its cations' strongest Bragg peak is over half a perfect crystal's. Glassy ones have 0.15 to 0.4 of it, and some lie between.", "The hybrid's gaps of these glasses can miss those of real films by about 2 eV either way. Silica's is 9.9 eV against a measured 8.9 (Afanas'ev and Stesmans, 2000)."], "quench_ps": 13.8, "partly_crystallised": false, "density_g_cm3": 7.901, "optical_permittivity_zz": 3.851, "gap_ev": {"r2scan": 4.499, "hse06": 5.578, "dielectric_dependent_pbe0": 6.429, "dielectric_dependent_pbe0_with_vibrations": 6.259}, "cations": {"Al": {"anions_around": 4.5, "median_bond_angstrom": 1.789}, "Hf": {"anions_around": 6.281, "median_bond_angstrom": 2.099}}, "largest_force_left_ev_angstrom": 0.024, "structure_from_learned_potential": {"lattice_angstrom": [[11.47, 0.0, 0.0], [0.0, 11.47, 0.0], [0.0, 0.0, 11.47]], "sites_fractional": [["O", 0.2892, 0.624, 0.2348], ["O", 0.5153, 0.3453, 0.5425], ["O", 0.3064, 0.5273, 0.4312], ["O", 0.6963, 0.218, 0.5974], ["Hf", 0.4839, 0.9144, 0.4589], ["O", 0.2959, 0.237, 0.6405], ["O", 0.2315, 0.4608, 0.6869], ["Hf", 0.0032, 0.4035, 0.1648], ["Hf", 0.2566, 0.707, 0.3943], ["Hf", 0.1394, 0.6131, 0.6996], ["O", 0.7586, 0.145, 0.363], ["Al", 0.1085, 0.8515, 0.0215], ["Hf", 0.1255, 0.2603, 0.3577], ["O", 0.1311, 0.851, 0.424], ["Hf", 0.0156, 0.9742, 0.5094], ["O", 0.1247, 0.6473, 0.5233], ["Hf", 0.6658, 0.753, 0.3009], ["Hf", 0.8447, 0.0196, 0.9943], ["Hf", 0.6102, 0.3414, 0.7023], ["Hf", 0.7146, 0.7005, 0.8864], ["O", 0.9945, 0.6977, 0.2938], ["O", 0.3523, 0.3878, 0.1053], ["O", 0.0365, 0.1404, 0.982], ["O", 0.2487, 0.7439, 0.7351], ["Hf", 0.9663, 0.7073, 0.4623], ["Hf", 0.2812, 0.071, 0.5852], ["O", 0.3185, 0.2859, 0.3564], ["O", 0.859, 0.3127, 0.1051], ["O", 0.5306, 0.7148, 0.2061], ["O", 0.8595, 0.0311, 0.5702], ["O", 0.7827, 0.5356, 0.8727], ["Al", 0.0579, 0.2891, 0.9372], ["O", 0.7228, 0.3485, 0.3146], ["O", 0.5093, 0.1332, 0.4092], ["O", 0.9524, 0.3947, 0.9062], ["O", 0.2811, 0.1179, 0.0015], ["Hf", 0.7756, 0.3557, 0.9401], ["Hf", 0.9085, 0.731, 0.1474], ["O", 0.4119, 0.7505, 0.464], ["O", 0.2837, 0.0439, 0.7727], ["O", 0.4954, 0.2052, 0.1704], ["O", 0.7478, 0.7334, 0.7218], ["O", 0.9718, 0.9925, 0.3394], ["O", 0.6888, 0.0028, 0.7056], ["O", 0.3768, 0.3642, 0.8868], ["Hf", 0.5632, 0.6337, 0.5579], ["O", 0.6045, 0.3567, 0.8789], ["O", 0.955, 0.8994, 0.0535], ["O", 0.9888, 0.1931, 0.6943], ["O", 0.3655, 0.606, 0.0167], ["O", 0.145, 0.1044, 0.4522], ["O", 0.6505, 0.4129, 0.0829], ["Hf", 0.9776, 0.5866, 0.9337], ["Hf", 0.079, 0.0652, 0.8028], ["O", 0.7884, 0.1806, 0.9003], ["O", 0.4964, 0.439, 0.2821], ["Hf", 0.1089, 0.327, 0.6661], ["O", 0.7079, 0.9252, 0.9527], ["O", 0.4483, 0.9955, 0.6116], ["O", 0.7873, 0.343, 0.743], ["O", 0.1438, 0.5518, 0.8765], ["Al", 0.5402, 0.0305, 0.7299], ["Hf", 0.8181, 0.145, 0.7179], ["O", 0.1279, 0.0001, 0.6442], ["Al", 0.5593, 0.8928, 0.9628], ["O", 0.1438, 0.4176, 0.2696], ["O", 0.4689, 0.9328, 0.0773], ["O", 0.8162, 0.0912, 0.1591], ["O", 0.3239, 0.9841, 0.4372], ["O", 0.1397, 0.1544, 0.2201], ["O", 0.2753, 0.8167, 0.9957], ["O", 0.1607, 0.247, 0.8287], ["O", 0.5073, 0.1828, 0.7436], ["O", 0.9576, 0.2897, 0.3024], ["Hf", 0.6528, 0.4885, 0.2441], ["Hf", 0.3447, 0.4115, 0.554], ["Hf", 0.8419, 0.5278, 0.6881], ["Hf", 0.8024, 0.9837, 0.3092], ["O", 0.1507, 0.9534, 0.1303], ["O", 0.9348, 0.545, 0.1063], ["Al", 0.1517, 0.0981, 0.0812], ["Hf", 0.3538, 0.1945, 0.8423], ["O", 0.4824, 0.1622, 0.9639], ["Al", 0.4133, 0.1776, 0.2989], ["O", 0.913, 0.0157, 0.8172], ["Hf", 0.2986, 0.8706, 0.8366], ["O", 0.6267, 0.6044, 0.4013], ["O", 0.3434, 0.0622, 0.2291], ["O", 0.9966, 0.4508, 0.6612], ["Al", 0.822, 0.2331, 0.2406], ["Hf", 0.38, 0.7456, 0.1267], ["O", 0.5631, 0.7396, 0.9516], ["Hf", 0.3241, 0.4542, 0.2687], ["O", 0.9524, 0.8286, 0.5932], ["O", 0.1269, 0.9172, 0.8803], ["O", 0.8577, 0.5962, 0.5303], ["O", 0.0645, 0.7061, 0.0406], ["O", 0.6043, 0.8112, 0.5597], ["O", 0.8044, 0.8265, 0.4293], ["O", 0.6156, 0.9235, 0.3449], ["Hf", 0.2738, 0.4776, 0.9696], ["O", 0.4776, 0.9334, 0.8354], ["O", 0.1287, 0.3722, 0.0434], ["O", 0.8535, 0.7166, 0.9761], ["Hf", 0.7722, 0.8696, 0.6085], ["Hf", 0.5026, 0.3241, 0.0345], ["Al", 0.4163, 0.0787, 0.0887], ["O", 0.6606, 0.5121, 0.6506], ["O", 0.7806, 0.8488, 0.1974], ["O", 0.4322, 0.5471, 0.6207], ["Hf", 0.6329, 0.2453, 0.4394], ["O", 0.1548, 0.3462, 0.5054], ["O", 0.9711, 0.6412, 0.7633], ["O", 0.294, 0.8307, 0.2646], ["O", 0.7602, 0.6294, 0.2136], ["Hf", 0.1973, 0.9781, 0.3006]]}, "structure_after_r2scan": {"lattice_angstrom": [[11.408, -0.315, 0.511], [-0.315, 11.313, 0.12], [0.511, 0.12, 11.667]], "sites_fractional": [["O", 0.2524, 0.6544, 0.2618], ["O", 0.5414, 0.3489, 0.5468], ["O", 0.3118, 0.5349, 0.4236], ["O", 0.7043, 0.2148, 0.6107], ["Hf", 0.5101, 0.8827, 0.4928], ["O", 0.3001, 0.2628, 0.587], ["O", 0.2452, 0.4625, 0.6555], ["Hf", 0.9904, 0.3806, 0.1434], ["Hf", 0.2738, 0.7355, 0.4105], ["Hf", 0.1497, 0.6048, 0.6955], ["O", 0.7447, 0.1188, 0.38], ["Al", 0.1018, 0.8494, 0.0117], ["Hf", 0.1115, 0.2602, 0.3396], ["O", 0.1189, 0.86, 0.4184], ["Hf", 0.0324, 0.0031, 0.5121], ["O", 0.13, 0.6628, 0.5283], ["Hf", 0.6182, 0.7406, 0.2812], ["Hf", 0.837, 0.0111, 0.0025], ["Hf", 0.6224, 0.3395, 0.7083], ["Hf", 0.713, 0.6973, 0.9027], ["O", 0.9617, 0.7108, 0.3065], ["O", 0.34, 0.372, 0.1045], ["O", 0.0288, 0.1301, 0.971], ["O", 0.2667, 0.7397, 0.7232], ["Hf", 0.9755, 0.7307, 0.4708], ["Hf", 0.3163, 0.0861, 0.5515], ["O", 0.2933, 0.3094, 0.3324], ["O", 0.8279, 0.3024, 0.1151], ["O", 0.5067, 0.7295, 0.1699], ["O", 0.8866, 0.0592, 0.5963], ["O", 0.7932, 0.5312, 0.8793], ["Al", 0.0508, 0.2795, 0.9032], ["O", 0.687, 0.3148, 0.3259], ["O", 0.4487, 0.1553, 0.4144], ["O", 0.9518, 0.394, 0.9307], ["O", 0.2738, 0.1028, 0.9895], ["Hf", 0.7699, 0.3503, 0.9522], ["Hf", 0.893, 0.7167, 0.155], ["O", 0.4569, 0.7403, 0.4098], ["O", 0.3063, 0.0433, 0.7412], ["O", 0.4994, 0.2109, 0.1667], ["O", 0.7662, 0.7434, 0.7461], ["O", 0.9844, 0.0207, 0.3484], ["O", 0.6969, 0.0097, 0.7292], ["O", 0.3815, 0.3674, 0.8829], ["Hf", 0.64, 0.6267, 0.5609], ["O", 0.6105, 0.3527, 0.8817], ["O", 0.9487, 0.8966, 0.0499], ["O", 0.9915, 0.2232, 0.7632], ["O", 0.3199, 0.5858, 0.0738], ["O", 0.1955, 0.0921, 0.4211], ["O", 0.6458, 0.4145, 0.0796], ["Hf", 0.9785, 0.5862, 0.9399], ["Hf", 0.0764, 0.0572, 0.7986], ["O", 0.7829, 0.1716, 0.9158], ["O", 0.4834, 0.4699, 0.2605], ["Hf", 0.1263, 0.3094, 0.6455], ["O", 0.7029, 0.8997, 0.964], ["O", 0.5172, 0.044, 0.5769], ["O", 0.7997, 0.3406, 0.7509], ["O", 0.1525, 0.5454, 0.8742], ["Al", 0.5504, 0.0435, 0.723], ["Hf", 0.8225, 0.1556, 0.7343], ["O", 0.1331, 0.0768, 0.6318], ["Al", 0.5493, 0.8825, 0.9494], ["O", 0.1262, 0.4197, 0.2484], ["O", 0.4543, 0.9325, 0.0623], ["O", 0.8125, 0.076, 0.1698], ["O", 0.3331, 0.9094, 0.5113], ["O", 0.1221, 0.1563, 0.2034], ["O", 0.2709, 0.8095, 0.9801], ["O", 0.1833, 0.2413, 0.8138], ["O", 0.5062, 0.1895, 0.7454], ["O", 0.939, 0.2822, 0.2897], ["Hf", 0.6491, 0.4667, 0.2457], ["Hf", 0.3821, 0.4393, 0.5382], ["Hf", 0.864, 0.5217, 0.7036], ["Hf", 0.8116, 0.9681, 0.3233], ["O", 0.1426, 0.9488, 0.1187], ["O", 0.9291, 0.5335, 0.118], ["Al", 0.1366, 0.0994, 0.0688], ["Hf", 0.3525, 0.1908, 0.8459], ["O", 0.477, 0.1658, 0.9634], ["Al", 0.3917, 0.2004, 0.2855], ["O", 0.9076, 0.0051, 0.8183], ["Hf", 0.303, 0.8701, 0.8202], ["O", 0.6477, 0.5965, 0.394], ["O", 0.327, 0.0783, 0.2187], ["O", 0.022, 0.4514, 0.6639], ["Al", 0.7994, 0.2172, 0.251], ["Hf", 0.3491, 0.76, 0.1277], ["O", 0.545, 0.7288, 0.9298], ["Hf", 0.3052, 0.4837, 0.2484], ["O", 0.9771, 0.8542, 0.611], ["O", 0.1291, 0.9101, 0.8674], ["O", 0.8508, 0.6162, 0.5542], ["O", 0.0593, 0.7023, 0.0446], ["O", 0.6233, 0.8037, 0.5891], ["O", 0.8314, 0.8562, 0.4661], ["O", 0.6235, 0.9098, 0.3592], ["Hf", 0.2647, 0.4619, 0.9722], ["O", 0.4808, 0.9342, 0.823], ["O", 0.1276, 0.3422, 0.0219], ["O", 0.8535, 0.7084, 0.9848], ["Hf", 0.7988, 0.8864, 0.6416], ["Hf", 0.4964, 0.3281, 0.0331], ["Al", 0.4096, 0.0779, 0.0829], ["O", 0.6813, 0.5092, 0.6786], ["O", 0.7746, 0.835, 0.2182], ["O", 0.4775, 0.5686, 0.6005], ["Hf", 0.6127, 0.2054, 0.4668], ["O", 0.0586, 0.2649, 0.5052], ["O", 0.9857, 0.6408, 0.7701], ["O", 0.3007, 0.8581, 0.2707], ["O", 0.7258, 0.6238, 0.1863], ["Hf", 0.1774, 0.9801, 0.282]]}, "run_times": ["r²SCAN and HSE06 on the channel's crystal in our DFT code (8 atoms): 28 s on 16 vCPUs (AMD EPYC).", "melt, quench and vibrations of the glass with PET-MAD, 6 runs (116 atoms): 1,861 to 2,797 s each on 4 vCPUs (AMD EPYC).", "r²SCAN relaxation of the glass in our DFT code, 6 runs (116 atoms): 190 to 754 s each on 16 vCPUs (AMD EPYC, Intel Xeon).", "levels of the glass in our DFT code, once with HSE06 and twice with dielectric-dependent PBE0, 6 runs (116 atoms): 586 to 992 s each on 16 vCPUs (AMD EPYC, Intel Xeon).", "melt and quench of the insulator on the channel with PET-MAD, 10 runs (245 atoms): 903 to 2,531 s each on 16 vCPUs (AMD EPYC, Intel Xeon).", "r²SCAN relaxation of the stack in our DFT code, 10 runs (245 atoms): 271 to 1,148 s each on 16 vCPUs (AMD EPYC, Intel Xeon)."]}